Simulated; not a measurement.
{"formula": "InVF3", "space_group": "Pm-3m", "property": "band gap and magnetic moments under pressure", "method": {"name": "r²SCAN+U (U = 1 eV on V), from cells of slightly less and more volume with the shape and atoms relaxed, at 0 K", "program": "dft", "known_error": "In our tests of r²SCAN on nine mostly stiff crystals without moments, the gap's dE/d ln V was on average 1.0 eV from the measured one and its dE/dP 7 meV per GPa, though a soft crystal's error per GPa can be many times that, and those tests say nothing of a magnet's slopes."}, "notes": ["The remaining notes are on the crystal's structure and ground state.", "In our tests on five chlorides and bromides, the gap in r²SCAN with a U was up to 1.5 eV too narrow. We have tested no fluoride, whose gap may be several eV too narrow.", "r²SCAN+U can choose the wrong magnetic order, or give one to a crystal that really has none."], "values": {"gap_slope_with_pressure_meV_per_GPa": -23.1, "gap_slope_with_log_volume_eV": 1.83, "least_direct_gap_slope_with_log_volume_eV": 1.83, "log_moment_slope_with_log_volume": 0.09, "hydrostatic_bulk_modulus_GPa": 79.3}, "structure": {"cell": {"a": 4.187}, "sites": [["In", "1a", 0, 0, 0], ["V", "1b", 0.5, 0.5, 0.5], ["F", "3c", 0, 0.5, 0.5]], "relaxed_in": "r²SCAN+U (U = 1 eV on V)", "starting_structure": "a calculated one from the Alexandria database"}, "ground_state": {"method": "r²SCAN+U", "program": "dft", "energy_above_hull_meV_per_atom": 61, "band_gap_eV": 1.43, "magnetic_order": "antiferromagnetic"}, "notes_on_the_results": {"notes": ["With 2% less and more volume (steps of 0.02 in ln V), and the shape and atoms relaxed, in the same magnetic order, the pressure changes by +1.66 and −1.51 GPa, which is a bulk modulus of 79.3 GPa.", "The r²SCAN+U gap changes by −36 meV when squeezed and by +37 meV when stretched, so dE/d ln V is 1.83 eV and dE/dP is −23.1 meV per GPa.", "The gap stays direct, so the least direct gap has nearly the same slope.", "The integral of the spin density's size, which is 0.59 μB per atom, changes by −0.18% when squeezed and by +0.17% when stretched, so d ln m/d ln V is 0.09."]}, "run_times": {"this_property": ["r²SCAN+U relaxation in a fixed cell, 3 runs (10 atoms, 7×7×7 k-mesh, spin-polarised, 1 step): 6 to 7 s each on 16 vCPUs (AMD EPYC), summing to 20 s.", "r²SCAN+U single point with band energies, 3 runs (10 atoms, 7×7×7 k-mesh, bands at 23 k-points, spin-polarised): 12 to 14 s each on 4 vCPUs (AMD EPYC), summing to 39 s.", "Together these used 7.9 vCPU-minutes."]}}